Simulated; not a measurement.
{"formula": "MnTaWO6", "space_group": "P4_2nm", "property": "Bader charges", "method": {"name": "r²SCAN+U (U = 1.7 eV on Mn and 3 eV on W), with Bader's analysis of the density", "program": "our DFT code", "known_error": "In our tests on over 100 crystals, our DFT code's and VASP's mean charges of an element differed by 0.01 e in the median, and by about 0.3 e at most, in perchlorates, where our DFT code's match a calculation with all the electrons."}, "notes": ["A Bader charge is not an oxidation state: in a salt it's usually smaller, and in an alloy it also counts how the atoms share the space.", "Our own script averages the atoms' charges, and gives any maximum of the density on a bond between two like atoms of a non-metal or metalloid to those atoms.", "The values leave out spin–orbit coupling.", "The remaining notes are on the crystal's structure and ground state.", "The gap in r²SCAN+U may be too narrow, but a U on Mo or W can also open a gap in a crystal that is really a metal.", "The magnetic orders were compared without spin–orbit coupling, which is strong on W, and can change which is lowest.", "r²SCAN+U can choose the wrong magnetic order, or give one to a crystal that really has none."], "caution": "The crystal's structure or ground state is in some doubt; see the notes after the results.", "values": {"mean_charges_e": {"Mn": 1.61, "Ta": 3.04, "W": 2.9, "O": -1.26}, "mean_basin_volumes_Å3": {"Mn": 9.6, "Ta": 9.1, "W": 9.8, "O": 12.7}}, "structure": {"cell": {"a": 4.717, "c": 9.438}, "sites": [["Mn", "2a", 0, 0, 0], ["Ta", "2a", 0, 0, 0.3395], ["W", "2a", 0, 0, 0.6681], ["O", "4c", 0.1873, 0.1873, 0.5009], ["O", "4c", 0.2081, 0.2081, 0.8233], ["O", "4c", 0.2141, 0.2141, 0.1831]], "relaxed_in": "r²SCAN+U (U = 1.7 eV on Mn and 3 eV on W)", "starting_structure": "a calculated one from the Alexandria database"}, "ground_state": {"method": "r²SCAN+U", "program": "our DFT code", "energy_above_hull_meV_per_atom": 28, "magnetic_order": "antiferromagnetic"}, "notes_on_the_results": {"notes": ["The remaining notes are on the crystal's structure and ground state.", "The ground state's band edges weren't searched for again with spin–orbit coupling, so its gap with that may be too wide."]}, "run_times": {"this_property": ["Our DFT code, r²SCAN+U single point with Bader charges (36 atoms, 100 k-points, spin-polarised): 46 s on 16 vCPUs (AMD EPYC)."]}}